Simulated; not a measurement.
{"formula": "ZrNiSn", "space_group": "F-43m", "property": "the elastic constants, and the bulk, shear and Young's moduli", "method": {"name": "small strains, starting from the crystal as relaxed in PBE+D3", "program": "our DFT code", "run_in": "PBE+D3", "as_run": ["Our DFT code strained the relaxed crystal, in PBE+D3."], "in_general": "The cell is strained slightly along each independent direction, its atoms are relaxed, and the elastic constants are read from the stresses, in the ground state's own method and magnetic order. The moduli are Hill's means for a dense polycrystal at 0 K. They say how a perfect crystal gives at first, and nothing of when it yields or breaks. Our DFT code, VASP or ABINIT gives the forces and stresses, and our own scripts fit the constants to them. Outside our DFT code they also relax the atoms, and they correct VASP's stress for its cutoff."}, "notes": ["Our DFT code strained the relaxed crystal, in PBE+D3."], "structure": {"cell": {"a": 6.084}, "sites": [["Zr", "4a", 0, 0, 0], ["Ni", "4c", 0.25, 0.25, 0.25], ["Sn", "4b", 0.5, 0.5, 0.5]], "relaxed_in": "PBE+D3", "starting_structure": "a calculated one from the Materials Project"}, "values": {"bulk_modulus_in_GPa": 132, "shear_modulus_in_GPa": 79, "Young's_modulus_in_GPa": 198}, "notes_on_the_results": {"notes": ["Elastic constants in GPa (atoms relaxed under strains of about 1%): C₁₁ = 253, C₁₂ = 70.5, C₄₄ = 71.7.", "A polycrystal, by Hill's mean: bulk modulus 132 GPa, shear modulus 79.1 GPa, Young's modulus 198 GPa, Poisson's ratio 0.25."]}, "run_times": {"this_calculation": ["Our DFT code, PBE+D3 relaxation in a fixed cell for the elastic constants, 2 runs (3 atoms, 1,024 k-points, 5 steps): 37 to 49 s each on 4 vCPUs."]}}